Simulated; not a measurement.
{"step": "cyclo[CCHCHCHCHCH]* + O* → cyclo[CCCHCHCHCH]* + OH*", "face": "Ru(10-11)", "about": "Part of a network of reactions for the thermal atomic layer deposition of Ru on itself. The slab was cut from the crystal at rev-vdW-DF2's lattice (a = 2.711, c = 4.276 Å), and is 6.5 Å thick, with its lowest 50% of atoms held. In rev-vdW-DF2 its surface energy is 10% above that of the lowest face that was tried, (0001). In rev-vdW-DF2's tests of this slab with Cl, CO and an adatom, a finer k-mesh than the energies' moved an energy of adsorption by up to 0.02 eV (1.0%), a wider cell (where the site was the same) by 0.008 eV (0.4%), and more held layers by 0.09 eV (4.8%), where the percentages are of those energies' mean size.", "method": "Plane-wave PAW DFT in our DFT code. rev-vdW-DF2 made the structures and vibrations, from starts that learned potentials proposed, and r²SCAN+rVV10, optB88-vdW and RPBE are single points on those structures. optB88-vdW is close kin to rev-vdW-DF2, so their agreement shows little, and RPBE has no dispersion, so it binds large fragments too weakly. A star marks what is adsorbed. Each fragment is alone in its cell on a clean face, where a film that grows is crowded and rough. Energies are electronic, with no zero-point energy unless they say so. The slab is Ru56, with its lowest 28 atoms held, in a cell of 0.93 nm² by 25 Å, with a dipole correction. Its k-mesh is 2×2 shifted for structures and 3×3 for energies, which are extrapolated from a Gaussian smearing of 0.2 eV. Each energy had a search for lower electronic states. rev-vdW-DF2's also tested for a magnet, and the other methods have spin only where it found one. Wavenumbers are with the slab held still, so by the reduced mass the stretch of a bond to one of its atoms is too low, by up to about half where that atom is much the lighter. Reactants and products are each at their lowest found, and apart, from runs that aren't among those timed here. Atoms count as bonded within 1.22 times the sum of their covalent radii plus 0.1 Å, and hollows of different stacking aren't told apart.", "search": "The learned potential PET-MAD began 18 scans and 40 guesses with the bonds half made, and refined the lowest, which it also tried at 24 other places. Another learned potential climbed from 32 copies of the lowest tops. DFT tried 4 of the lowest paths, and a lower one may exist. Moves between sites and conformers are taken to be faster than the step. One calculator jumped between all these structures, which is the likely cause of any warning on its trajectory's energy.", "known_errors": ["Against 15 barriers of small molecules on Ru, Rh, Ir and NiAl, derived from measurements (three are those of functionals that match molecular beams, one of them RPBE), the mean absolute error was 0.41 eV (46% of the mean size) in rev-vdW-DF2, 0.50 (55%) in r²SCAN+rVV10, 0.35 (39%) in optB88-vdW and 0.16 (18%) in RPBE. On average rev-vdW-DF2 put the 7 from the gas 0.56 eV (77%) too low, the 5 splittings on the surface 0.29 eV (31%) too low and the 3 recombinations 0.28 eV (22%) too high. In rev-vdW-DF2, 29 differences between them of over 0.2 eV (0.87 on average) were 58% off, and 86% had the right sign. So rev-vdW-DF2 missed our pass mark (0.2 eV and 25%, with differences under 50% off and 85% right in sign). RPBE met it. Trends between faces are barely tested. No measured case had a halogen, a precursor or a large ligand, or was on Mo or a silicide.", "A random 162 steps were searched again on PET-MAD alone, about three times as hard and from another seed. In rev-vdW-DF2 its top was over 0.1 eV lower (about 14% of a typical barrier) in 24, and that much higher in 11. Only 10 of the lower ones were converged saddles that lead to the products, and those were at most 0.5 eV lower.", "As a test of the program alone, VASP made r²SCAN+rVV10 single points on the same structures for 1099 steps of smaller fragments without spin. Its barriers differed from our DFT code's by a mean 0.004 eV (0.6% of their mean size), and by at most 0.03."], "outcome": "The top is a saddle that was converged on DFT's forces, with a negative curvature along its mode. DFT relaxations from its two sides gave the structures before and after it. Those could stop at 0.05 eV/Å, so either may be a shelf and no true minimum.", "top_above_the_reactants_eV": {"rev-vdW-DF2": 1.54, "r²SCAN+rVV10": 1.62, "optB88-vdW": 1.58, "RPBE": 1.58, "range": "0.08 eV, 5% of their mean size (0.08 eV without RPBE)"}, "reaction_energy_eV": {"rev-vdW-DF2": 0.36, "r²SCAN+rVV10": 0.33, "optB88-vdW": 0.36, "RPBE": 0.39, "range": "0.06 eV, 17% of their mean size (0.03 eV without RPBE)", "signs": "agree"}, "rates": {"about": "By transition-state theory, at kT/h over the highest in free energy of the top and the two sides, with no tunnelling, diffusion or count of equivalent paths. Where two fragments meet, a constant is per site, and is to be multiplied by both coverages. The adsorbate's atoms vibrate harmonically on a rigid slab, with imaginary modes and those under 50 cm⁻¹ raised to that, which understates the entropy of what is loosely bound.", "°C": [200, 300, 400], "forward": {"rev-vdW-DF2_zero_point_change_to_the_top_eV": -0.14, "rev-vdW-DF2_prefactor_over_the_top_at_300_°C_per_s": "1.5e+13", "log10_rate_constant_per_s": {"rev-vdW-DF2": [-1.8, 0.9, 2.8], "r²SCAN+rVV10": [-2.6, 0.2, 2.2], "optB88-vdW": [-2.2, 0.5, 2.5], "RPBE": [-2.2, 0.5, 2.5], "range": [0.8, 0.7, 0.6], "range_without_RPBE": [0.8, 0.7, 0.6]}}, "backward": {"rev-vdW-DF2_zero_point_change_to_the_top_eV": -0.14, "rev-vdW-DF2_prefactor_over_the_top_at_300_°C_per_s": "7.5e+12", "log10_rate_constant_per_s": {"rev-vdW-DF2": [1.8, 3.8, 5.2], "r²SCAN+rVV10": [0.7, 2.8, 4.3], "optB88-vdW": [1.3, 3.4, 4.8], "RPBE": [1.7, 3.7, 5.1], "range": [1.1, 1.0, 0.9], "range_without_RPBE": [1.1, 1.0, 0.9]}}}, "in_rev-vdW-DF2": {"apart": {"cyclo[CCHCHCHCHCH]*": "C to 2 Ru (×2); C to 1 Ru (×4)", "O*": "O to 3 Ru", "cyclo[CCCHCHCHCH]*": "C to 2 Ru (×2); C to 1 Ru (×4)", "OH*": "O to 3 Ru"}, "along_the_path": {"before": {"eV_against_the_top_on_the_structures_mesh": -1.44, "parting_C2–H3_Å": 1.11, "forming_H3–O12_Å": 2.49, "bonded": "C to 2 Ru (×2); C to 1 Ru (×4); O to 3 Ru"}, "top": {"eV_against_the_top_on_the_structures_mesh": 0.0, "parting_C2–H3_Å": 1.6, "forming_H3–O12_Å": 1.32, "bonded": "C to 2 Ru (×2); H to 1 Ru; C to 1 Ru (×4); O to 3 Ru"}, "after": {"eV_against_the_top_on_the_structures_mesh": -0.89, "parting_C2–H3_Å": 3.1, "forming_H3–O12_Å": 0.98, "bonded": "C to 2 Ru (×2); C to 1 Ru (×4); O to 2 Ru"}}, "at_the_top": {"bonds_to_the_slab_Å": {"C1–Ru(s)": [2.09, 2.19], "C2–Ru(s)": [2.15, 2.2], "H3–Ru(s)": [1.86], "C4–Ru(s)": [2.18], "C6–Ru(s)": [2.4], "C8–Ru(s)": [2.37], "C10–Ru(s)": [2.16], "O12–Ru(s)": [2.05, 2.12, 2.26]}, "own_bonds_Å": {"C1–C2": 1.45, "C2–C4": 1.45, "C4–C6": 1.47, "C6–C8": 1.42, "C1–C10": 1.45, "C8–C10": 1.47}, "bader_charge_e": -1.37, "bader_charges_e": {"C1": -0.26, "C2": -0.34, "C4": -0.11, "C6": -0.1, "C8": -0.1, "C10": -0.11, "O12": -0.91}, "work_function_eV": {"clean": 5.2, "with_it": 4.56}, "d_band_centre_of_the_bonded_atoms_when_clean_eV": -1.38, "largest_move_of_a_slab_atom_Å": 0.15, "wavenumbers_cm-1": "1648i 109 150 208 220 270 304 338 384 459 471 485 575 577 637 742 783 811 854 871 898 936 947 980 1113 1119 1248 1275 1310 1350 1414 1478 3045 3050 3061 3072", "structure_Å": "C1 0.00 0.00 1.40; C2 -0.01 -1.45 1.48; H3 -1.25 -2.43 1.78; C4 1.19 -2.15 1.88; H5 1.13 -3.18 2.26; C6 2.41 -1.39 2.18; H7 3.22 -1.91 2.70; C8 2.39 0.03 2.19; H9 3.18 0.56 2.73; C10 1.15 0.75 1.87; H11 1.03 1.76 2.27; O12 -2.13 -3.35 1.45; Ru(s) 1.17 0.78 -0.28; Ru(s) -1.46 0.77 0.12; Ru(s) 1.17 -2.00 -0.29; Ru(s) -1.52 -1.92 0.02; Ru(s) 3.42 -0.61 0.15; Ru(s) -3.66 -3.29 -0.21; Ru(s) -1.46 -4.68 0.05"}}, "run_times": ["a search for a fragment's poses with the learned potential PET-MAD (67 atoms): 338 s on 16 vCPUs (AMD EPYC).", "a search for a step's saddles with the learned potential PET-MAD (68 atoms): 1,926 s on 16 vCPUs (Intel Xeon).", "rev-vdW-DF2 search for a saddle and its ends in our DFT code, with the learned potential PET-MAD choosing the steps, 2 runs (68 atoms): 401 to 721 s each on 16 vCPUs (AMD EPYC).", "rev-vdW-DF2 relaxation of a slab in our DFT code (56 atoms): 27 s on 16 vCPUs (AMD EPYC).", "rev-vdW-DF2 single point on a slab in our DFT code, with a search for lower electronic states, 3 runs (56 to 68 atoms): 19 to 644 s each on 16 vCPUs (AMD EPYC, Intel Xeon).", "r²SCAN+rVV10 single point on a slab in our DFT code, with a search for lower electronic states, 2 runs (56 to 68 atoms): 107 to 146 s each on 16 vCPUs (AMD EPYC).", "optB88-vdW single point on a slab in our DFT code, with a search for lower electronic states, 2 runs (56 to 68 atoms): 40 to 68 s each on 16 vCPUs (AMD EPYC, Intel Xeon).", "RPBE single point on a slab in our DFT code, with a search for lower electronic states, 2 runs (56 to 68 atoms): 29 to 53 s each on 16 vCPUs (AMD EPYC).", "searches for saddles and their ends with a learned potential, and not DFT (68 atoms): 14 s on one shared H100.", "rev-vdW-DF2 force constants of an adsorbate by finite differences in our DFT code, 2 runs (68 atoms): 429 to 922 s each on 16 vCPUs (AMD EPYC, Intel Xeon)."]}